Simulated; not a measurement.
{"formula": "HgO2", "space_group": "Pbca", "property": "band gap", "method": {"name": "HSE06, without phonons or spin–orbit coupling, but for the values that name the coupling", "program": "dft", "known_error": "In our tests on 150 semiconductors to which it gave 1 to 4 eV, HSE06 missed the measured gap by 0.3 eV on average, and was up to about 1 eV too narrow in ionic ones."}, "notes": ["HSE06's band edges were sought on its k-mesh, at points where the ground state's bands lie at or near their edges, and where its own levels pointed to a narrower gap. So a place that symmetry doesn't fix is usually taken from those bands, and is only rough.", "The change that spin–orbit coupling makes to the gap is from HSE06 made self-consistent with it.", "In our tests on 16 gaps under 4 eV, HSE06 with the coupling was 0.2 eV narrower than measured on average, and it can be 1 eV narrower in an ionic crystal.", "Coordinates of k are in the reciprocal axes of the conventional cell."], "values": {"band_gap_eV": 1.8, "gap_type": "indirect", "valence_top_at": "Γ", "conduction_bottom_at": "near k = (0.29, 0, 0)", "least_direct_gap_eV": 2.15, "least_direct_gap_at": "near k = (0.22, 0, 0)", "band_gap_with_spin_orbit_eV": 1.72, "least_direct_gap_with_spin_orbit_eV": 2.07}, "structure": {"cell": {"a": 4.818, "b": 6.053, "c": 5.975}, "sites": [["Hg", "4a", 0, 0, 0], ["O", "8c", 0.0853, 0.0735, 0.4308]], "relaxed_in": "r²SCAN+rVV10", "starting_structure": "a measured one from the Crystallography Open Database"}, "ground_state": {"method": "r²SCAN+rVV10", "program": "dft", "energy_above_hull_meV_per_atom": 302, "band_gap_eV": 0.61, "band_gap_with_spin_orbit_eV": 0.52, "magnetic_order": "none"}, "run_times": {"this_property": ["HSE06 single point with band energies, 2 runs (12 atoms): 11 s (36 k-points, bands at 2 k-points) and 25 s (108 k-points, bands at 4 k-points) on 16 vCPUs (AMD EPYC).", "HSE06+SOC single point with band energies (12 atoms, 36 k-points, bands at 2 k-points): 84 s on 16 vCPUs (AMD EPYC).", "Together these used 32 vCPU-minutes."]}}